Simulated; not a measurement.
{"formula": "Ca3P2F", "space_group": "C2/c", "property": "effective masses", "method": {"name": "r²SCAN without spin–orbit coupling or phonons, as the bare bands' conductivity masses, averaged over each edge's carriers at 300 K", "program": "The DFT code and BoltzTraP2 26.3.1", "known_error": "In our tests against HSE06 with spin–orbit coupling, r²SCAN's mean masses were 8% off for the electrons of 12 semiconductors and 13% off for the holes of nine, which were mostly too light."}, "notes": ["A carrier's mass is the harmonic mean over directions.", "The distance to the next band is the least at one k-point, among the states within 0.1 eV of the edge.", "Values are capped at 50 mₑ. A heavier mass is only rough, and the interpolation's noise can make it far too light.", "Coordinates of k are in the reciprocal axes of the conventional cell.", "The remaining notes are on the crystal's structure and ground state.", "The gap in r²SCAN is typically 20 to 30% too narrow, by our tests."], "structure": {"cell": {"a": 5.886, "b": 13.598, "c": 13.561, "beta": 100.15}, "sites": [["Ca", "4e", 0, 0.0003, 0.25], ["Ca", "4e", 0, 0.6169, 0.25], ["Ca", "8f", 0.1826, 0.3132, 0.3743], ["Ca", "8f", 0.2417, 0.0844, 0.0149], ["P", "8f", 0.1494, 0.1936, 0.8176], ["P", "8f", 0.2384, 0.107, 0.4253], ["F", "8f", 0.2079, 0.4973, 0.3371]], "relaxed_in": "r²SCAN", "starting_structure": "a calculated one from the Alexandria database"}, "values": {"electron_mass_mₑ": 1.3, "electron_masses_by_direction_mₑ": {"at 16° from [101]": 0.56, "at 28° from [10−1]": 1.9, "along b": "over 50"}, "electron_density_of_states_mass_mₑ": 3.3, "effective_density_of_conduction_states_at_300_K_per_cm3": 1.5e+20, "conduction_bottom_at": "near k = (0.5, 0, −0.5)", "distance_to_the_next_conduction_band_eV": 0.32, "hole_mass_mₑ": 1.4, "hole_masses_by_direction_mₑ": {"along b": 0.76, "at 31° from the normal to the bc plane": 1.5, "at 10° from [10−1]": 7.4}, "hole_density_of_states_mass_mₑ": 2.0, "effective_density_of_valence_states_at_300_K_per_cm3": 6.9e+19, "valence_top_at": "Γ", "distance_to_the_next_valence_band_eV": 0.0}, "ground_state": {"method": "r²SCAN", "program": "dft", "energy_above_hull_meV_per_atom": 73, "magnetic_order": "none"}, "notes_on_the_results": {"notes": ["Electrons, whose edge lies at a point near k = (0.5, 0, −0.5): 0.56 mₑ at 16° from [101], 1.91 at 28° from [10−1] and 610 along b, with a harmonic mean of 1.29. Their density-of-states mass, with all bands and valleys, is 3.29 mₑ. At the edge's own wavevector, the next band lies 0.51 eV higher. Among the states within 0.1 eV of the edge, that vertical distance falls to about 0.32 eV."]}, "run_times": {"this_property": ["r²SCAN single point with band energies, 6 runs (24 atoms, 24 k-points): from 12 s (bands at 39 k-points) to 43 s (bands at 320 k-points) on 16 vCPUs (AMD EPYC), summing to 2.8 min.", "r²SCAN single point with band energies (24 atoms, 24 k-points, bands at 1 k-point): 19 s on 4 vCPUs (AMD EPYC).", "BoltzTraP2, band interpolation and Boltzmann transport (24 atoms, 6 bands, 597 irreducible k-points): 21 s on 4 vCPUs (AMD EPYC).", "Together these used 48 vCPU-minutes."]}}